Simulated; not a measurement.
{"material": "Pb on AlAs(001)", "family": "semiconductors under one contact", "design": {"semiconductor": "AlAs", "face": "(001)", "contact": "Pb"}, "name": "Pb on AlAs(001)", "semiconductor": "AlAs", "semiconductor_face": "(001)", "contact": "Pb", "contact_structure": "fcc", "contact_space_group": "Fm-3m", "spin": "none, so any magnetic order is left out", "terminating_element": null, "segregated_element": null, "method": "Periodic cells of alternating semiconductor and contact, each with two interfaces and its own orientation of the contact, which takes the strain. The learned potential PET-MAD chose each cell's endings and arrangement. Our DFT code then relaxed all but the semiconductor's middle in r²SCAN (PAW, 480 eV). A barrier joins r²SCAN's Fermi level to the bulk's HSE06 band edges through the electrostatic potential in that middle, with spin–orbit coupling in the valence edge. It and the interface energy are means of the cell's two interfaces. The interface energy is against the bulk semiconductor and the strained contact, whose strain energy is the learned potential's, at the chemical potentials given, and against the pure element for any added atoms. A relaxation has settled once its forces are under 0.12 eV/Å and the next step promises under 0.03 eV, or once they are under 0.35 eV/Å and two steps have gained under 0.03 eV.", "check_against_measurements": {"summary": "The calculated electron barriers were compared with 84 published values, for cleanly laid metals and a few silicides on 16 semiconductors, and their difference between two semiconductors under one contact was 0.42 eV off (root mean square), or 0.38 eV without two partly finished cases. Diamond, SiC, GaN and ZnO were then set aside, as their barriers had been 0.6 to 1.2 eV off in separate checks of changing the contact, and on the other eleven it was 0.30 eV off, against 0.58 eV for predicting none, with barriers that were 0.16 eV too low on average, and nearly 0.4 eV on ZnS, ZnTe and CdTe. The difference between two contacts on one III–V crystal was worse than predicting none, and so was that between two nitrides or other such compounds on Si or Ge. On Ge, counting a later comparison, six of the seven contacts that were calculated under 0.35 eV measure 0.49 to 0.60. The ordered alloys, InAs, GaSb, AlSb, AlP, BP, BAs, BeTe, CdSe, the polar faces of CdS, compound contacts on any of these but Si and Ge, hole barriers, interface energies and the effect of changing the face are unchecked.", "properties": {"electron barrier": {"bar": "missed, with an error in a change of 0.42 eV, against a bar of 0.40 and 1.50 for predicting no change, once two partly finished cases are counted", "least_change_taken_as_resolved": "0.45 eV"}}, "failed": {"a barrier's change between two contacts on one III–V crystal": "an error in a change of 0.22 eV, against a bar of 0.40 and 0.17 for predicting no change", "a barrier's change between two nitrides or other such compounds on Si or Ge": "an error in a change of 0.36 eV, against a bar of 0.40 and 0.26 for predicting no change"}}, "notes": ["with one cell, the barrier is that of the arrangement found, and another search could give a different one", "arsenic's chemical potential is against its layers as r²SCAN relaxed them, which lie much further apart than in grey arsenic", "every interface is clean and at 0 K; the search lets the outer 3 to 4 Å of each crystal mix, which for a reactive metal can take up most or all of the contact, as that may be only 11 Å thick", "the search is short and can miss the lowest arrangement, and the barriers have no image lowering or band bending", "the k-mesh is shifted to leave out the zone's centre, so states at a band's very edge aren't sampled; a negative barrier means that the Fermi level lies in the band, and its size is rough", "VASP supplied the band edges' small steps from the k-mesh to the true extrema, and the spin–orbit shift"], "caution": "Some of these results are doubtful; see the notes after them.", "electron_barrier_eV": 1.31, "hole_barrier_eV": 0.68, "hse06_band_gap_eV": 1.99, "interface_energy_J_per_m2": 0.69, "values_are": "means over the cells", "cells_without_a_result": 0, "barrier_standard_error_eV": 0.14, "barrier_standard_error_is": "from the 0.14 eV by which such a contact's cells usually scatter", "chemical_potentials_against_the_elements_eV": {"Al": -0.63, "As": -0.63, "Pb": 0.0}, "cells": [{"contact_face": "(100)", "contact_strains_percent": [1.6, 1.6], "area_angstrom2": 64.4, "formula": "Al32As36Pb30", "electron_barrier_eV": 1.31, "hole_barrier_eV": 0.68, "interface_energy_J_per_m2": 0.69, "k_mesh": [4, 4, 1], "largest_force_eV_per_angstrom": 0.066, "relaxation_settled": true, "thickest_mixed_layer_angstrom": 0.0, "contact_atoms": 30, "contact_atoms_over_3.6_angstrom_from_the_semiconductors": 22, "structure_from_the_learned_potential": {"lattice_angstrom": [[8.028, 0.0, 0.0], [0.0, 8.028, 0.0], [-1.966, -2.06, 40.415]], "species": ["Pb", "Pb", "Pb", "Pb", "Pb", "Pb", "Pb", "Pb", "Pb", "Pb", "As", "As", "As", "As", "Al", "Al", "Al", "Al", "As", "As", "As", "As", "Al", "Al", "Al", "Al", "As", "As", "As", "As", "Al", "Al", "Al", "Al", "As", "As", "As", "As", "Al", "Al", "Al", "Al", "As", "As", "As", "As", "Al", "Al", "Al", "Al", "As", "As", "As", "As", "Al", "Al", "Al", "Al", "As", "As", "As", "As", "Al", "Al", "Al", "Al", "As", "As", "As", "As", "Al", "Al", "Al", "Al", "As", "As", "As", "As", "Pb", "Pb", "Pb", "Pb", "Pb", "Pb", "Pb", "Pb", "Pb", "Pb", "Pb", "Pb", "Pb", "Pb", "Pb", "Pb", "Pb", "Pb", "Pb", "Pb"], "cartesian_positions_angstrom": [[3.556, 6.848, -16.644], [2.003, 2.023, -16.596], [0.444, 5.25, -16.644], [5.184, 3.528, -16.526], [6.838, 0.532, -16.538], [6.021, 6.046, -14.478], [0.449, 8.008, -13.25], [3.565, 4.025, -13.256], [3.655, 8.005, -13.208], [0.351, 4.024, -13.218], [4.0, 2.031, -11.387], [0.017, 1.98, -11.386], [0.056, 6.029, -11.334], [3.954, 6.0, -11.331], [6.021, 2.005, -9.998], [6.019, 6.018, -10.001], [2.008, 2.007, -9.946], [2.004, 6.019, -9.87], [6.016, 8.026, -8.558], [6.025, 4.012, -8.557], [2.008, 0.018, -8.495], [2.005, 3.995, -8.492], [8.013, 0.005, -7.104], [4.028, 4.008, -7.104], [4.026, 0.004, -7.1], [8.014, 4.009, -7.098], [4.018, 6.019, -5.681], [4.02, 2.006, -5.674], [8.023, 6.021, -5.681], [8.021, 2.005, -5.674], [6.021, 2.007, -4.257], [6.021, 6.021, -4.257], [2.007, 2.007, -4.257], [2.007, 6.021, -4.257], [6.021, 4.014, -2.838], [6.021, 0.0, -2.838], [2.007, 4.014, -2.838], [2.007, 0.0, -2.838], [0.0, 0.0, -1.419], [0.0, 4.014, -1.419], [4.014, 0.0, -1.419], [4.014, 4.014, -1.419], [0.0, 2.007, 0.0], [0.0, 6.021, 0.0], [4.014, 2.007, 0.0], [4.014, 6.021, 0.0], [2.007, 6.021, 1.419], [2.007, 2.007, 1.419], [6.021, 6.021, 1.419], [6.021, 2.007, 1.419], [2.007, 0.0, 2.838], [2.007, 4.014, 2.838], [6.021, 0.0, 2.838], [6.021, 4.014, 2.838], [4.014, 4.014, 4.257], [4.014, 0.0, 4.257], [8.028, 4.014, 4.257], [8.028, 0.0, 4.257], [4.013, 6.027, 5.674], [4.014, 2.0, 5.674], [8.029, 6.025, 5.682], [8.026, 2.002, 5.681], [6.016, 6.035, 7.099], [6.016, 1.993, 7.103], [2.011, 1.994, 7.1], [2.012, 6.036, 7.104], [6.003, 4.016, 8.492], [2.025, 4.012, 8.494], [6.022, 8.024, 8.558], [2.009, 8.032, 8.559], [-0.001, 4.016, 9.87], [4.015, 4.013, 9.946], [0.002, 0.001, 10.0], [4.016, 8.029, 9.999], [0.012, 5.963, 11.332], [-0.018, 2.066, 11.331], [3.994, 6.004, 11.385], [4.039, 2.023, 11.389], [6.038, 5.662, 13.215], [1.988, 2.372, 13.208], [6.037, 2.453, 13.254], [1.994, 5.574, 13.243], [8.037, 8.022, 14.468], [2.529, 7.168, 16.54], [5.54, 0.797, 16.547], [0.838, 2.423, 16.65], [4.044, 3.981, 16.618], [7.268, 5.544, 16.652], [4.906, 6.355, 18.924], [1.696, 4.876, 18.924], [6.398, 3.087, 18.913], [3.185, 1.602, 18.935], [0.028, 7.999, 18.855], [2.408, 7.139, 21.493], [7.164, 5.65, 21.505], [4.047, 3.987, 21.571], [0.931, 2.322, 21.514], [5.69, 0.84, 21.5]]}, "structure_relaxed_in_r2scan": {"lattice_angstrom": [[8.028, 0.0, 0.0], [0.0, 8.028, 0.0], [-1.97, -2.053, 40.324]], "species": ["Pb", "Pb", "Pb", "Pb", "Pb", "Pb", "Pb", "Pb", "Pb", "Pb", "As", "As", "As", "As", "Al", "Al", "Al", "Al", "As", "As", "As", "As", "Al", "Al", "Al", "Al", "As", "As", "As", "As", "Al", "Al", "Al", "Al", "As", "As", "As", "As", "Al", "Al", "Al", "Al", "As", "As", "As", "As", "Al", "Al", "Al", "Al", "As", "As", "As", "As", "Al", "Al", "Al", "Al", "As", "As", "As", "As", "Al", "Al", "Al", "Al", "As", "As", "As", "As", "Al", "Al", "Al", "Al", "As", "As", "As", "As", "Pb", "Pb", "Pb", "Pb", "Pb", "Pb", "Pb", "Pb", "Pb", "Pb", "Pb", "Pb", "Pb", "Pb", "Pb", "Pb", "Pb", "Pb", "Pb", "Pb"], "cartesian_positions_angstrom": [[3.552, 6.76, -16.723], [2.004, 2.022, -16.571], [0.458, 5.329, -16.719], [5.134, 3.544, -16.673], [6.89, 0.5, -16.674], [6.018, 6.026, -14.454], [0.388, 7.994, -13.238], [3.625, 4.053, -13.239], [3.679, 8.033, -13.208], [0.33, 4.013, -13.216], [4.02, 2.041, -11.383], [-0.006, 1.981, -11.385], [0.058, 6.015, -11.326], [3.954, 6.028, -11.323], [6.021, 2.009, -9.976], [6.02, 6.022, -9.994], [2.006, 2.009, -9.972], [2.006, 6.022, -9.866], [6.02, 8.027, -8.551], [6.022, 4.018, -8.551], [2.008, 0.027, -8.503], [2.005, 3.99, -8.502], [8.018, 0.008, -7.104], [4.024, 4.008, -7.104], [4.024, 0.004, -7.102], [8.017, 4.011, -7.102], [4.016, 6.02, -5.684], [4.02, 2.006, -5.676], [8.025, 6.023, -5.684], [8.02, 2.008, -5.676], [6.021, 2.007, -4.257], [6.021, 6.021, -4.257], [2.007, 2.007, -4.257], [2.007, 6.021, -4.257], [6.021, 4.014, -2.838], [6.021, 0.0, -2.838], [2.007, 4.014, -2.838], [2.007, 0.0, -2.838], [0.0, 0.0, -1.419], [0.0, 4.014, -1.419], [4.014, 0.0, -1.419], [4.014, 4.014, -1.419], [0.0, 2.007, 0.0], [0.0, 6.021, 0.0], [4.014, 2.007, 0.0], [4.014, 6.021, 0.0], [2.007, 6.021, 1.419], [2.007, 2.007, 1.419], [6.021, 6.021, 1.419], [6.021, 2.007, 1.419], [2.007, 0.0, 2.838], [2.007, 4.014, 2.838], [6.021, 0.0, 2.838], [6.021, 4.014, 2.838], [4.014, 4.014, 4.257], [4.014, 0.0, 4.257], [8.028, 4.014, 4.257], [8.028, 0.0, 4.257], [4.015, 6.028, 5.677], [4.013, 2.0, 5.677], [8.03, 6.023, 5.685], [8.027, 2.005, 5.685], [6.018, 6.032, 7.104], [6.015, 1.998, 7.105], [2.011, 1.997, 7.105], [2.015, 6.031, 7.106], [5.996, 4.016, 8.504], [2.034, 4.013, 8.506], [6.024, 8.028, 8.553], [2.006, 8.029, 8.554], [0.0, 4.015, 9.87], [4.016, 4.015, 9.976], [0.001, 0.001, 9.997], [4.016, 8.029, 9.98], [-0.006, 5.963, 11.329], [0.007, 2.067, 11.327], [3.991, 6.028, 11.388], [4.046, 2.003, 11.39], [6.022, 5.685, 13.222], [2.009, 2.337, 13.216], [6.062, 2.384, 13.247], [1.974, 5.63, 13.238], [8.045, 8.015, 14.476], [2.508, 7.122, 16.707], [5.569, 0.849, 16.715], [0.749, 2.436, 16.76], [4.036, 3.982, 16.616], [7.352, 5.546, 16.756], [4.902, 6.34, 18.892], [1.723, 4.826, 18.955], [6.367, 3.148, 18.948], [3.184, 1.622, 18.9], [0.027, 8.002, 18.923], [2.394, 7.14, 21.464], [7.22, 5.682, 21.411], [4.051, 3.985, 21.452], [0.874, 2.295, 21.416], [5.709, 0.835, 21.475]]}}], "notes_on_the_results": {"notes": ["in cell 1 the two interfaces together are rich in the semiconductor's anions, as the search could choose among a face's endings and add atoms; a real contact with fewer to draw on could have another barrier", "the chemical potentials given are in the middle of the range that the two crystals allow; the search could add or remove atoms at those, as if from a reservoir, and the interface energy includes what that gained; had the two crystals been their only source, with pure elements left over, the same cells would give about 1.0 J/m², or less if those elements reacted in turn"]}, "run_times": ["structure search with the learned potential PET-MAD (98 atoms): 329 s on 16 vCPUs (AMD EPYC).", "r²SCAN relaxation in our DFT code (98 atoms): 80 s on 16 vCPUs (AMD EPYC).", "r²SCAN single point in our DFT code (98 atoms): 370 s on 16 vCPUs (AMD EPYC)."]}